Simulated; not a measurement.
{"formula": "NH4VO2(SO4)·3H2O", "space_group": "P2_1", "property": "Seebeck coefficient against doping and temperature", "of": {"carriers": "holes"}, "method": {"name": "Boltzmann equation at a constant relaxation time, on HSE06's bands with spin–orbit coupling, as our own script fitted them to its levels and r²SCAN's", "program": "The DFT code and BoltzTraP2 26.3.1", "known_error": "In our only tests with gaps over 1 eV in r²SCAN, on three oxides and TiCoSb, whose gaps reach 2.2 eV, it fell short of all 14 measured coefficients, typically by a third. Our checks add no k-points between the lines that a note describes, so a value can occasionally be off by several times what they show, above all where many bands cross near an edge, as in a supercell."}, "notes": ["Each mass is that of one parabolic band with as many holes and the same conductivity or Seebeck coefficient.", "The values without an axis are for grains of all orientations side by side. In so low a symmetry the axes are the conductivity's principal ones, which are found anew at each doping and temperature.", "While one sign of carrier conducts, the coefficient depends on how the relaxation time changes with energy, and not on its length. The second set of values has scattering in proportion to the density of states, which in doped crystals missed measurements by more, nearly always falling short, and sometimes had the wrong sign.", "Doping only moves the Fermi level in the static crystal's bands, which is crude at 10²¹ per cm³. Phonon drag and polarons are left out, and whether the crystal can be so doped or so heated isn't calculated.", "The remaining notes are on the crystal's structure and ground state.", "In our tests on thirteen oxides of pentavalent V, the gap in r²SCAN was from 13% narrower than the measured one to 30% wider, and more often wider."], "caution": "Some of these results are doubtful; see the notes after them.", "values": {"net_doping_per_cm3": [1e+18, 1e+19, 1e+20, 1e+21], "seebeck_coefficient_microvolt_per_K": {"300 K": [790, 591, 392, 189], "600 K": [824, 625, 427, 226], "900 K": [860, 662, 464, 266]}, "seebeck_coefficient_with_scattering_by_density_of_states_microvolt_per_K": {"300 K": [778, 580, 381, 181], "600 K": [834, 635, 437, 239], "900 K": [884, 686, 488, 292]}, "seebeck_coefficient_by_axis_microvolt_per_K": {"best conducting": {"300 K": [null, null, null, null], "600 K": [null, null, null, null], "900 K": [null, null, null, null]}, "second": {"300 K": [788, 589, 390, 187], "600 K": [825, 626, 428, 227], "900 K": [869, 671, 473, 276]}, "third": {"300 K": [788, 590, 391, 189], "600 K": [843, 645, 446, 248], "900 K": [893, 694, 496, 299]}}, "conductivity_over_relaxation_time_1e18_per_ohm_m_s": {"300 K": [0.00061, 0.0061, 0.061, 0.55], "600 K": [0.00034, 0.0034, 0.034, 0.31], "900 K": [0.00026, 0.0026, 0.026, 0.24]}, "conductivity_over_relaxation_time_by_axis_1e18_per_ohm_m_s": {"best conducting": {"300 K": [null, null, null, null], "600 K": [null, null, null, null], "900 K": [null, null, null, null]}, "second": {"300 K": [0.00053, 0.0053, 0.053, 0.48], "600 K": [0.0003, 0.003, 0.029, 0.27], "900 K": [0.00023, 0.0023, 0.023, 0.22]}, "third": {"300 K": [0.00026, 0.0026, 0.025, 0.23], "600 K": [0.00015, 0.0015, 0.015, 0.14], "900 K": [0.00013, 0.0013, 0.013, 0.12]}}, "fermi_level_below_the_valence_band_top_eV": {"300 K": [-0.2, -0.14, -0.08, -0.02], "600 K": [-0.44, -0.32, -0.2, -0.08], "900 K": [-0.69, -0.51, -0.33, -0.14]}, "conductivity_mass_in_electron_masses": {"300 K": [46, 46, 46, 51], "600 K": [82, 82, 83, 90], "900 K": [110, 110, 110, 120]}, "seebeck_mass_in_electron_masses": {"300 K": [9.9, 9.9, 9.8, 8.7], "600 K": [6.4, 6.4, 6.4, 6.0], "900 K": [5.7, 5.7, 5.7, 5.5]}, "highest_power_factor_over_relaxation_time_1e10_W_per_m_K2_s": {"300 K": 2.0, "600 K": 1.6, "900 K": 1.7}, "doping_at_that_power_factor_per_cm3": {"300 K": 9e+20, "600 K": 1e+21, "900 K": 1e+21}, "seebeck_coefficient_at_that_power_factor_microvolt_per_K": {"300 K": 199, "600 K": 226, "900 K": 266}, "gap_of_these_bands_eV": 4.67}, "structure": {"cell": {"a": 6.178, "b": 9.669, "c": 6.612, "beta": 108.3}, "sites": [["N", "2a", 0.1908, 0.0016, 0.1738], ["H", "2a", 0.0385, 0.1192, 0.6603], ["H", "2a", 0.0696, 0.0027, 0.2502], ["H", "2a", 0.1151, 0.0212, 0.0144], ["H", "2a", 0.1827, 0.6218, 0.2595], ["H", "2a", 0.275, 0.5682, 0.6922], ["H", "2a", 0.267, 0.9056, 0.1914], ["H", "2a", 0.3123, 0.435, 0.8247], ["H", "2a", 0.3086, 0.0774, 0.2343], ["H", "2a", 0.382, 0.6977, 0.0668], ["H", "2a", 0.4698, 0.2083, 0.6978], ["V", "2a", 0.1179, 0.35, 0.3844], ["S", "2a", 0.4213, 0.8591, 0.7274], ["O", "2a", 0.0389, 0.2911, 0.146], ["O", "2a", 0.0564, 0.5627, 0.2754], ["O", "2a", 0.1862, 0.2114, 0.5369], ["O", "2a", 0.1831, 0.8819, 0.5794], ["O", "2a", 0.2119, 0.4754, 0.6931], ["O", "2a", 0.3737, 0.7213, 0.2069], ["O", "2a", 0.4342, 0.4029, 0.407], ["O", "2a", 0.4539, 0.7116, 0.7806], ["O", "2a", 0.4668, 0.9459, 0.9149]], "relaxed_in": "r²SCAN+rVV10", "starting_structure": "a calculated one from the Materials Project"}, "ground_state": {"method": "r²SCAN+rVV10", "program": "dft", "energy_above_hull_meV_per_atom": 10, "magnetic_order": "none"}, "notes_on_the_results": {"notes": ["The holes are so heavy that they may hop rather than move in bands, which the calculation assumes.", "The bands are r²SCAN's, corrected by a fit to HSE06's own levels at 37 k-points. Near the edges the fit misses a point that is left out of it by about 2 meV, on average.", "The bands have a gap of 4.67 eV, against a gap of 3.30 eV in r²SCAN with spin–orbit coupling.", "Within 0.3 eV of their top, the valence bands have maxima at the zone-boundary point k = (0, 0, 0.5) (one valley), at the zone-boundary point k = (0, 0.5, 0) (one valley, 0.03 eV lower), at the zone-boundary point k = (0.5, 0, −0.5) (one valley, 0.17 eV lower), at the zone-boundary point k = (0, 0.5, 0.5) (one valley, 0.21 eV lower) and further off at other points. Here k is in the reciprocal axes of the conventional cell. Valleys with a barrier of under 15 meV between them count as one. Where two bands cross, the interpolation can make the crossing look like a valley.", "The sums count the calculated bands' states within 1.2 eV of the band edges, with BoltzTraP2's limit on the Fermi function's argument (fd._FD_XMAX) set to 60. For the second set, our script finds the mean squared velocity at each energy in bins of 0.005 meV, on up to eight randomly shifted k-meshes.", "BoltzTraP2 interpolated the bands from 504 k-points that symmetry leaves distinct, and misses further points near the edges by about 1 meV. The crystal's lattice planes lie up to 9.7 Å apart, so each k-point near a band edge was put on a line of 16 across the zone, at right angles to those planes. As a check, the sums were repeated with lines of half as many, and with a Fourier series that is smoother from one line to the next, each time with other random shifts. That changes the given tables of Seebeck coefficients and conductivities by 5% or less, with a coefficient's size taken as at least 86 μV/K and at most 500. Any that it changes by over 5%, or doesn't give, is null, as is an axis's coefficient wherever its conductivity is. So is any mass or power factor that rests on one, or itself changes by over 10%, or whose best doping isn't settled.", "The highest power factor is sought among the dopings of 10¹⁷ to 10²¹ per cm³ that give the coefficient the carriers' own sign, and leave the Fermi level within 0.5 eV of the gap. At 600 and 900 K it is still rising at one of those limits."]}, "run_times": {"this_property": ["r²SCAN single point (44 atoms, 24 k-points): 18 s on 4 vCPUs (AMD EPYC).", "r²SCAN single point (44 atoms, 100 k-points): 43 s on 16 vCPUs (Intel Xeon).", "r²SCAN single point with band energies, 3 runs (44 atoms, 24 k-points): from 14 s (bands at 20 k-points) to 28 s (bands at 88 k-points) on 16 vCPUs (AMD EPYC), summing to 57 s.", "r²SCAN+SOC single point with band energies, 4 runs (44 atoms, 24 k-points): from 16 s (bands at 7 k-points) to 2.7 min (bands at 63 k-points) on 16 vCPUs, summing to 5.3 min.", "Gaussian-process model of a hybrid's correction to the bands, 3 runs: 1 to 3 s each on 4 vCPUs (AMD EPYC), summing to 6 s.", "HSE06+SOC single point with band energies, 3 runs (44 atoms, 12 k-points, light settings): from 3.1 min (bands at 9 k-points) to 6.0 min (bands at 12 k-points) on 32 vCPUs (Intel Xeon), summing to 12 min.", "r²SCAN+SOC single point with band energies, 5 runs (44 atoms, 24 k-points): from 1.9 min (bands at 78 k-points) to 3.5 min (bands at 77 k-points) on 16 vCPUs (Intel Xeon), summing to 13 min.", "BoltzTraP2, band interpolation and Boltzmann transport, 3 runs (44 atoms, 36 bands): from 27 s (280 irreducible k-points) to 39 s (504 irreducible k-points) on 4 vCPUs (AMD EPYC), summing to 97 s.", "BoltzTraP2, band interpolation and search for valleys (44 atoms, 36 bands, 124 irreducible k-points): 2 s on 4 vCPUs (AMD EPYC).", "Together these used 12 vCPU-hours."]}}